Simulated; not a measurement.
{"material": "perovskite BaTiO₃ with 1 Y for Ti and 1 Nb for Ti in 8 formula units, in the lowest arrangement found, stress-free", "wanted": "its permittivity, soft modes and gap, as a capacitor's dielectric", "series": ["perovskite ATiO₃ with 1 Y for Ti and 1 Nb for Ti in 8 formula units, in the lowest arrangement found, stress-free: A changes", "perovskite BaTiO₃ with 1 M for Ti and 1 Nb for Ti in 8 formula units, in the lowest arrangement found, stress-free: M changes", "perovskite BaTiO₃ with 1 Y for Ti and 1 M for Ti in 8 formula units, in the lowest arrangement found, stress-free: M changes", "perovskite BaTiO₃ with 1 Y for Ti in 8 formula units, made neutral, in the lowest arrangement found, stress-free: what makes it neutral changes", "perovskite BaMO₃ with 1 Y for M and 1 Nb for M in 8 formula units, in the lowest arrangement found, stress-free: M changes"], "method": "Plane-wave PAW DFT in VASP 6.6.1 (a patched build, r10), at 0 K and without spin, in a neutral periodic cell, Ba₈Ti₆YNbO₂₄. It has a cutoff of 600 eV, mostly the GW potentials, a correction for Pulay stress, and 8 k-points, moved a quarter of a step off Γ. The learned potential PET-MAD relaxed all 3 distinct arrangements of the added and missing atoms. It then searched for distortions from 40 shaken starts, and PBEsol relaxed its lowest 3 minima and went on from the lowest. As the cell repeats, its added Nb and Y atoms form endless rows of sites under 4 Å apart. Each functional relaxed the atoms and the lattice itself, and went on downhill wherever a vibration at Γ was unstable, alone or with a strain, whose stiffness was taken from the learned potential. So only distortions with this cell's period were tried. Force constants are by central differences: along all 117 directions in PBEsol, and along the soft and polar ones (19 in r²SCAN+rVV10 and 20 in the LDA) in the others, with PBEsol's between the rest. Optical permittivities and Born charges are by perturbation theory, which VASP doesn't have for meta-GGAs. So each permittivity that is labelled r²SCAN+rVV10 has that functional's structure and forces, but PBEsol's optical part and Born charges on that structure. For fields of 1 MV/cm, the atoms are relaxed at fixed strain under the field's forces on their zero-field Born charges, with the symmetry that the field leaves. Gaps are on a finer mesh through Γ. A hybrid's is for the r²SCAN+rVV10 structure, as PBEsol's gap there plus the hybrid's change from it on a coarse mesh. The dielectric-dependent hybrid is PBE0 with its share of exact exchange set to 1 over PBEsol's mean optical permittivity there.", "definitions": "Permittivities are relative and at fixed strain, for one domain with classical ions at 0 K, and have no part from moving walls, hopping defects or carriers. a, b and c are the conventional axes of the ideal perovskite structure, as this cell deforms them. Where it shears them, values along a, b and c are along the three perpendicular directions that lie nearest to them. A mean is a third of the trace. A numerical range is for every force constant being 0.1 eV/Å² stiffer or softer, and a permittivity is given as over a value where a direction that carries a dipole is too flat to resolve. The permittivity between two fields is the change in electric displacement over the change in field, each applied to the relaxed cell. An axis's soft mode is the lowest transverse vibration that gives at least a tenth of the ions' permittivity along it, or else the one that gives most. Where several give about a tenth, a slight change in the forces can change which that is. A negative frequency is an imaginary one. A polar distortion is one that allows a polarisation which the ions on their ideal sites wouldn't, and may be only a dopant's off-centring. Shifts are from the nearest ideal sites, less the anions' mean shift. Their polarisation has no part from the electrons, and includes that of the atoms that move around a dopant or vacancy, which isn't ferroelectricity. Space groups hold within 0.012 Å, and coordinations are Hoppe's effective ones. A cell's framework is the bonds of the cations on Ti's sites, up to 1.3 times each one's mean length. The cell counts as its phase while it keeps most of the ideal framework's bonds, gains few others, and keeps roughly its shape, so it may be tilted, distorted, or rebuilt around a dopant.", "known_errors": ["Against measurements, where the first method is judged by marks that were set beforehand. In these checks alone, a cell with any polar distortion counts as having a 1/ε of 0, since none of the measured crystals is ferroelectric.", "1/ε of titanates and KTaO₃ at room temperature, in r²SCAN+rVV10, PBEsol and the LDA: 5 values are off by a mean 46%, 61% and 32%, or with signs −43%, −61% and −12% (mark 20%). That misses. Scored again afterwards, with each polar cell's own permittivity: 5 values are off by a mean 36%, 42% and 32%, or with signs −33%, −41% and −12%.", "1/ε of rutile, titanates and BaZrO₃ under 50 K, in r²SCAN+rVV10, PBEsol and the LDA: 6 values are off by a mean 32%, 49% and 31%, or with signs −27%, −49% and −2.7% (mark 20%). That misses.", "1/ε between undoped oxides or their axes, in r²SCAN+rVV10, PBEsol and the LDA: 20 changes are off by 23%, 24% and 26% of their mean size (mark 50%); the sign is right in 20, 20 and 20 of 20 (mark 80%). That passes. Scored again afterwards, with each polar cell's own permittivity: 20 changes are off by 24%, 26% and 26% of their mean size; the sign is right in 20, 19 and 20 of 20.", "1/ε with doping or alloying, in rutile, perovskites and MgO, where Al in rutile has only a sign, in r²SCAN+rVV10, PBEsol and the LDA: 7 changes are off by 132%, 122% and 136% of their mean size (mark 50%); the sign is right in 8, 5 and 7 of 10 (mark 80%). That misses. Scored again afterwards, with each polar cell's own permittivity: 7 changes are off by 62%, 72% and 63% of their mean size; the sign is right in 8, 6 and 7 of 10.", "Whether a crystal, alloy or strained film is ferroelectric when cold, in r²SCAN+rVV10, PBEsol and the LDA: it's right in 17, 15 and 17 of 19 (mark 80%). That passes.", "SrTiO₃'s permittivity between ±1 MV/cm at room temperature, from a fit that is probably extrapolated, and which of two directions in rutile a field lowers more, in r²SCAN+rVV10, PBEsol and the LDA: 1 value is off by 39%, 54% and 17%, or with signs 39%, 54% and 17% (mark 30%); the sign is right in 1, 1 and 1 of 1 (mark 100%). That misses.", "Undoped oxides' soft modes at room temperature, in r²SCAN+rVV10, PBEsol and the LDA: 11 values are off by a mean 17%, 27% and 15%, or with signs −14%, −27% and −9% (mark 15%). That misses.", "Undoped oxides' lattice constants at room temperature, in r²SCAN+rVV10, PBEsol and the LDA: 12 values are off by a mean 0.2%, 0.3% and 1.2%, or with signs −0.2%, −0.3% and −1.2% (mark 0.5%). That passes.", "Undoped oxides' optical permittivity, which for the first method is PBEsol's on its structure, in r²SCAN+rVV10, PBEsol and the LDA: 7 values are off by a mean 15%, 16% and 15%, or with signs 15%, 16% and 15% (mark 10%). That misses.", "Undoped oxides' gaps, mostly optical ones, in HSE06, the dielectric-dependent hybrid, r²SCAN+rVV10, PBEsol and the LDA: 18 values are off by a mean 8%, 6%, 29%, 42% and 40%, or with signs −2.6%, 3.0%, −29%, −42% and −40% (mark 10%); 11 changes are off by 38%, 20%, 38%, 48% and 43% of their mean size (mark 50%); the sign is right in 10, 11, 10, 9 and 10 of 11 (mark 80%). That passes.", "A ferroelectric cell's permittivity is that of one frozen domain. So a dopant or strain that makes it more polar can lower it here, and yet raise it at room temperature, by bringing the Curie point nearer. No such permittivity has a check against measurements.", "A finer k-mesh moved a soft mode's force constant by up to 0.1 eV/Å² in rutile, anatase and SrTiO₃, which is about 3% of a permittivity of 100, and 30% of one of 1,000. Equivalent axes can differ by as much. Four cases were repeated whole on finer meshes, which moved their gaps by under 1%.", "In the first 63 repeats in Quantum ESPRESSO, with other potentials, PBEsol's 1/ε differed by a median 3%. Soft crystals differed more: KTaO₃'s permittivity was about 330 here and 2,500 there, and BaO's 109 and 75.", "A doped cell is one arrangement, and not an average over them. So the arrangement, and the cell's shape, can decide the sign of a change, and of a trend with the share.", "The learned potential slightly favours polar forms. Of the first 135 cells that were searched again from another seed, two ended lower, by 1 and 4 meV per formula unit. "], "doubts": ["Some of these results are doubtful; see the notes after them."], "static_permittivity_along_a_b_c": {"r²SCAN+rVV10": [42.8, 25.4, 42.8], "PBEsol": [48.4, 28.1, 48.4], "LDA": [67.8, 29.7, 67.8]}, "mean_static_permittivity": {"r²SCAN+rVV10": 37.0, "PBEsol": 41.7, "LDA": 55.1}, "principal_static_permittivities": {"r²SCAN+rVV10": [22.3, 38.7, 50.0], "PBEsol": [24.6, 43.4, 57.0], "LDA": [26.7, 56.6, 82.0]}, "optical_permittivity_along_a_b_c": {"PBEsol on the r²SCAN+rVV10 structure": [5.46, 5.25, 5.46], "PBEsol": [5.5, 5.27, 5.5], "LDA": [5.65, 5.39, 5.65]}, "along c (the most polarisable axis in PBEsol)": {"static_permittivity's_numerical_range": {"r²SCAN+rVV10": [41.8, 43.9], "PBEsol": [47.1, 49.9], "LDA": [64.9, 71.2]}, "permittivity_between_fields_of_±1_MV_per_cm": {"r²SCAN+rVV10": 97.8, "PBEsol": 103, "LDA": 165}, "polarisation_gained_in_each_field_uC_per_cm2": {"r²SCAN+rVV10": [13.88, 3.25], "PBEsol": [14.47, 3.64], "LDA": [24.53, 4.51]}, "energy_stored_in_each_field_J_per_cm3": {"r²SCAN+rVV10": [6.15, 1.56], "PBEsol": [6.52, 1.73], "LDA": [6.06, 2.07]}}, "soft_mode_along_a_b_c_per_cm": {"r²SCAN+rVV10": [148, 162, 148], "PBEsol": [130, 134, 130], "LDA": [114, 135, 114]}, "its_share_of_the_ions'_permittivity": {"r²SCAN+rVV10": [0.09, 0.28, 0.09], "PBEsol": [0.18, 0.15, 0.18], "LDA": [0.22, 0.1, 0.22]}, "the_cell's_lowest_and_highest_optical_vibration_per_cm": {"PBEsol": [80, 821]}, "gap_eV": {"r²SCAN+rVV10": 2.56, "PBEsol": 2.15, "LDA": 1.97, "HSE06": 3.66, "dielectric-dependent hybrid": 3.83}, "dielectric-dependent_hybrid's_share_of_exact_exchange": 0.186, "space_group": {"r²SCAN+rVV10": "Cm, with a polar distortion", "PBEsol": "Cm, with a polar distortion", "LDA": "Cm, with a polar distortion"}, "a_b_c_A": {"r²SCAN+rVV10": [4.051, 4.125, 4.051], "PBEsol": [4.035, 4.112, 4.035], "LDA": [3.995, 4.068, 3.995]}, "angles_deg": {"r²SCAN+rVV10": [90.2, 90.1, 89.8], "PBEsol": [90.2, 90.1, 89.8], "LDA": [90.2, 90.1, 89.8]}, "volume_per_formula_unit_A3": {"r²SCAN+rVV10": 67.68, "PBEsol": 66.95, "LDA": 64.92}, "mean_polar_shift_of_Ti_along_a_b_c_A": {"r²SCAN+rVV10": [0.107, 0.181, -0.107], "PBEsol": [0.106, 0.182, -0.106], "LDA": [0.087, 0.167, -0.087]}, "polarisation_of_the_ions'_shifts_by_formal_charges_uC_per_cm2": {"r²SCAN+rVV10": 25.1, "PBEsol": 25.8, "LDA": 23.3}, "mean_angle_at_the_anions_that_join_octahedra_deg": {"r²SCAN+rVV10": 171.3, "PBEsol": 171.1, "LDA": 172.1}, "what_explains_them_in_r²SCAN+rVV10": {"by_element": {"Ba": {"mean_bond_A": 2.873, "shortest_bond_A": 2.752, "coordination": 11.7, "largest_shift_A": 0.17, "mean_PBEsol_born_charge_along_a_b_c_e": [2.77, 2.84, 2.77]}, "Ti": {"mean_bond_A": 1.919, "shortest_bond_A": 1.806, "coordination": 4.6, "largest_shift_A": 0.27, "mean_PBEsol_born_charge_along_a_b_c_e": [5.79, 5.24, 5.79]}, "Nb": {"mean_bond_A": 1.975, "shortest_bond_A": 1.916, "coordination": 5.6, "largest_shift_A": 0.14, "mean_PBEsol_born_charge_along_a_b_c_e": [7.41, 6.71, 7.41]}, "Y": {"mean_bond_A": 2.196, "shortest_bond_A": 2.186, "coordination": 6.0, "largest_shift_A": 0.06, "mean_PBEsol_born_charge_along_a_b_c_e": [4.99, 4.92, 4.99]}, "O": {"largest_shift_A": 0.19, "mean_PBEsol_born_charge_along_a_b_c_e": [-2.89, -2.74, -2.89]}}, "framework's_bonds": {"ideal": 48, "lost": 0, "new": 0}, "valence_edge": {"over_the_mean_potential_at_the_oxygen_cores_eV": 122.2, "elements'_shares": {"O": 0.99}}, "conduction_edge": {"over_the_mean_potential_at_the_oxygen_cores_eV": 124.75, "elements'_shares": {"Ti": 0.67, "Nb": 0.21, "O": 0.11}}}, "changes": {"from": "perovskite BaTiO₃, stress-free", "1000 over the mean static permittivity": {"r²SCAN+rVV10": 6.5, "PBEsol": 6.1, "LDA": 6.9, "methods_agree_on_the_sign": "yes"}, "the permittivity between fields of ±1 MV/cm along the most polarisable axis": {"r²SCAN+rVV10": 44.4, "PBEsol": 36.6, "LDA": -94.0, "methods_agree_on_the_sign": "no"}, "the gap, in eV": {"r²SCAN+rVV10": -0.19, "PBEsol": -0.17, "LDA": -0.16, "HSE06": -0.21, "dielectric-dependent hybrid": -0.05, "methods_agree_on_the_sign": "yes"}}, "r²SCAN+rVV10_structure": {"cell_A": [[8.101, 0.017, -0.009], [0.017, 8.25, -0.017], [-0.009, -0.017, 8.101]], "fractional_positions": {"Ba": "0.9989 0.0035 0.0011; 0.9994 0.0037 0.4916; 0.9976 0.5072 0.0024; 0.9982 0.5075 0.4909; 0.5084 0.0037 0.0006; 0.5076 0.0049 0.4924; 0.5091 0.5075 0.0018; 0.5080 0.5074 0.4920", "Ti": "0.2624 0.2625 0.2401; 0.2641 0.7708 0.2502; 0.7609 0.2617 0.2391; 0.7599 0.2625 0.7376; 0.7594 0.7674 0.2406; 0.7498 0.7708 0.7359", "Nb": "0.2574 0.2501 0.7426", "Y": "0.2496 0.7497 0.7504", "O": "0.2482 0.2462 0.0054; 0.9914 0.2453 0.2527; 0.2497 0.9952 0.2516; 0.2478 0.2463 0.5033; 0.9946 0.2462 0.7518; 0.2445 0.0146 0.7555; 0.2435 0.7406 0.0222; 0.9876 0.7500 0.2530; 0.2492 0.4809 0.2516; 0.2437 0.7409 0.4807; 0.9778 0.7406 0.7565; 0.2440 0.4817 0.7560; 0.7473 0.2453 0.0086; 0.4934 0.2453 0.2527; 0.7475 0.9938 0.2525; 0.7473 0.2453 0.5066; 0.4967 0.2463 0.7522; 0.7484 0.9952 0.7503; 0.7470 0.7500 0.0124; 0.4972 0.7503 0.2529; 0.7476 0.4866 0.2524; 0.7471 0.7503 0.5028; 0.5193 0.7409 0.7563; 0.7484 0.4809 0.7508"}}, "notes_on_the_results": {"doubts": ["In r²SCAN+rVV10, PBEsol and the LDA a field of 1 MV/cm seems to switch the cell to another polarisation or form, which may even lie slightly lower, so the permittivity between the fields includes that jump, and may not be reversible.", "In r²SCAN+rVV10, PBEsol and the LDA the cell is polar, so its permittivity may be a frozen ferroelectric's, and far from that at room temperature."]}, "run_times": ["a search with the learned potential PET-MAD (40 atoms): 159 s on 16 vCPUs (AMD EPYC).", "PBEsol relaxation in VASP, 5 runs (40 atoms): 504 to 1,362 s each on 32 vCPUs (AMD EPYC).", "PBEsol forces on displaced atoms in VASP, 8 runs (40 atoms): 1,300 to 2,924 s each on 32 vCPUs (AMD EPYC, Intel Xeon).", "r²SCAN+rVV10 relaxation in VASP (40 atoms): 2,147 s on 32 vCPUs (AMD EPYC).", "PBEsol permittivity and Born charges by perturbation theory in VASP, 2 runs (40 atoms): 1,570 to 2,720 s each on 32 vCPUs (AMD EPYC).", "r²SCAN+rVV10 forces on displaced atoms in VASP, 6 runs (40 atoms): 1,393 to 1,673 s each on 32 vCPUs (AMD EPYC, Intel Xeon).", "r²SCAN+rVV10 relaxation under constant forces in VASP, 5 runs (40 atoms): 1,414 to 2,176 s each on 32 vCPUs (AMD EPYC, Intel Xeon).", "r²SCAN+rVV10 levels on a fine mesh in VASP (40 atoms): 862 s on 32 vCPUs (AMD EPYC).", "PBEsol relaxation under constant forces in VASP, 3 runs (40 atoms): 389 to 1,235 s each on 32 vCPUs (AMD EPYC).", "PBEsol levels on a fine mesh in VASP, 2 runs (40 atoms): 869 to 888 s each on 32 vCPUs (AMD EPYC).", "LDA relaxation in VASP (40 atoms): 538 s on 32 vCPUs (AMD EPYC).", "LDA forces on displaced atoms in VASP, 4 runs (40 atoms): 310 to 1,232 s each on 32 vCPUs (AMD EPYC, Intel Xeon).", "LDA permittivity and Born charges by perturbation theory in VASP (40 atoms): 3,292 s on 32 vCPUs (Intel Xeon).", "LDA relaxation under constant forces in VASP, 3 runs (40 atoms): 360 to 1,239 s each on 32 vCPUs (AMD EPYC).", "LDA levels on a fine mesh in VASP (40 atoms): 827 s on 32 vCPUs (AMD EPYC).", "HSE06 single point in VASP (40 atoms): 1,152 s on 32 vCPUs (AMD EPYC).", "dielectric-dependent hybrid single point in VASP (40 atoms): 749 s on 32 vCPUs (AMD EPYC)."]}